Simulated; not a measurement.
{"material": "amorphous C₇₅H₂₅ at 2.478 g/cm³", "nominal_atomic_percent": {"C": 75.0, "H": 25.0}, "how_its_cells_were_made": "Learned potentials (NEPs) cooled 6 melts of about 120 atoms (starting temperature 4000 K) at 8.8 to 35 K/ps, at the stated density. Of several coolings of each, the amorphous one of lowest energy was annealed by the learned potential PET-MAD. The amorphous ones were 5 from NEP89. VASP, in r²SCAN+rVV10 without spin, then relaxed each glass's atoms at 0 K. Springs hindered gas molecules from forming while it was hot. The density is an input. So fast a quench leaves far more dangling bonds than a real film has, and the composition may really crystallise or unmix.", "remarks": ["Some of these results are doubtful; see the notes after them."], "cell": "Number 3 of 5. One cell's values scatter about the glass's.", "atoms_in_the_cell": {"C": 90, "H": 30}, "structure": {"method": "A learned potential's quench, last relaxed in r²SCAN+rVV10 by our DFT code.", "cubic_cell_side_angstrom": 9.064, "positions_angstrom": {"C": [[7.18, 5.07, 9.03], [1.93, 6.54, 5.78], [0.84, 1.9, 0.78], [2.17, 5.84, 1.71], [4.42, 4.7, 5.23], [3.24, 6.14, 3.82], [7.67, 0.19, 4.6], [8.89, 3.64, 3.01], [0.08, 3.2, 0.58], [4.98, 8.67, 2.93], [2.15, 3.56, 3.59], [2.88, 3.25, 1.26], [3.74, 2.2, 0.4], [8.11, 9.03, 3.19], [5.13, 3.86, 4.26], [5.54, 6.94, 4.58], [2.0, 5.69, 4.54], [2.21, 5.56, 0.34], [6.57, 1.58, 7.34], [0.25, 7.17, 4.19], [7.71, 8.57, 7.99], [2.77, 1.12, 2.26], [1.79, 2.23, 1.83], [6.82, 5.49, 2.43], [4.49, 0.52, 3.97], [0.94, 8.83, 5.74], [4.53, 2.96, 8.36], [4.57, 3.37, 3.15], [4.61, 1.91, 6.06], [8.43, 3.84, 1.71], [5.45, 8.3, 0.48], [7.81, 4.38, 7.99], [5.56, 7.46, 3.18], [3.29, 2.5, 6.02], [1.06, 6.27, 2.28], [3.01, 8.31, 8.8], [5.22, 1.12, 4.97], [0.17, 7.34, 1.78], [1.81, 6.38, 8.37], [5.23, 8.71, 8.18], [4.24, 6.2, 4.98], [5.21, 2.18, 7.24], [6.71, 1.33, 4.86], [8.26, 4.39, 4.1], [8.77, 7.9, 3.08], [5.89, 7.02, 0.74], [3.27, 3.88, 2.64], [8.73, 1.75, 5.96], [8.37, 3.1, 8.4], [4.2, 1.39, 1.54], [2.11, 0.27, 6.23], [0.01, 0.62, 0.86], [7.45, 1.9, 8.51], [2.1, 5.82, 7.1], [0.96, 6.18, 3.67], [8.66, 4.39, 5.5], [6.01, 6.26, 7.33], [4.64, 8.99, 1.51], [6.74, 6.13, 4.88], [3.34, 8.38, 1.04], [7.19, 5.23, 3.77], [1.08, 2.73, 3.09], [8.4, 0.7, 8.57], [0.95, 8.43, 1.01], [3.11, 1.01, 3.72], [3.28, 7.18, 5.85], [3.42, 3.99, 8.12], [7.28, 2.06, 6.05], [7.94, 0.72, 1.94], [2.76, 4.28, 0.21], [1.57, 7.87, 8.69], [0.69, 7.4, 5.61], [6.3, 6.12, 8.71], [2.92, 4.68, 7.04], [3.34, 5.39, 2.51], [3.27, 4.01, 5.79], [7.82, 4.8, 6.62], [6.05, 6.63, 2.12], [3.29, 8.44, 6.44], [7.43, 4.75, 1.37], [3.95, 8.6, 7.75], [6.42, 0.02, 7.39], [0.85, 3.74, 5.66], [6.77, 5.68, 6.32], [2.01, 4.22, 4.83], [8.88, 0.54, 5.41], [2.21, 8.77, 1.87], [5.19, 2.35, 2.26], [0.91, 2.45, 6.13], [2.16, 1.75, 6.24]], "H": [[0.85, 1.84, 3.7], [7.57, 7.8, 8.72], [1.06, 8.33, 7.87], [4.23, 5.64, 1.94], [3.0, 1.65, 8.89], [2.12, 8.24, 2.81], [5.19, 6.88, 7.05], [1.39, 1.78, 8.9], [0.07, 2.85, 7.69], [2.36, 0.4, 4.2], [7.24, 8.33, 4.93], [0.84, 3.94, 0.33], [6.26, 8.73, 6.38], [6.09, 3.48, 4.56], [7.02, 0.35, 1.47], [8.4, 7.0, 1.16], [0.14, 0.93, 7.88], [5.97, 1.81, 2.76], [5.69, 2.91, 1.47], [8.31, 8.13, 7.21], [3.03, 1.99, 4.17], [6.87, 2.02, 4.02], [9.01, 7.03, 6.33], [5.54, 7.81, 5.22], [6.84, 1.97, 0.34], [7.61, 6.81, 4.86], [7.03, 3.1, 6.0], [5.32, 3.56, 8.82], [7.76, 1.77, 2.14], [3.09, 7.17, 3.53]]}}, "density": {"method": "It's an input.", "g_per_cm3": 2.48}, "pressure": {"method": "The static pressure at that density, in r²SCAN+rVV10 by our DFT code.", "known_error": "It was within 1.5 GPa of VASP's in 19 films. It depends on the quench, and isn't a prediction of a deposited film's stress.", "caution": "Some of these results are doubtful; see the notes after them.", "gpa": 14.3, "notes_on_the_results": {"caution": ["At this density the quenched network is strongly compressed, so the values below aren't those of a film that is free of stress."]}}, "thermal_conductivity": {"method": "Calculated by the harmonic theory of Allen and Feldman, in r²SCAN+rVV10 without spin, by our plane-wave PAW DFT code. That relaxed the cell's atoms again at its volume, to 0.003 eV/Å, and found its force constants by perturbation theory, at 500 eV and the k-point (¼, ¼, ¼). They were interpolated to 4×4×4 wavevectors. The long-ranged forces of the Born charges are left out in this cell, where the filled and empty levels at that k-point, which may be a defect's, lie within 0.5 eV, and the levels there are smeared by 0.05 eV. A mode's diffusivity sums its couplings to the others by the heat flux, and we gave that sum's delta function a Gaussian's standard deviation of 2.9 meV, which is four spacings of the lower half of the modes. The modes have Bose–Einstein statistics, and the structure is frozen at every temperature. Anharmonicity, the long free paths of sound waves, any electrons' heat and a film's interfaces are left out.", "known_error": "It failed its check, and can read far too low. For 17 films of silicon nitride, silicon and carbon at room temperature, it gave a median 0.7 of the measured value, and 0.4 to 1.0 for eight in ten. It told them apart no better than one constant does. Hydrogenated silicon came out at a third of the measured value, and a bulk diamond-like carbon at under a tenth. Three carbon films read 0.8 to 1.5 at room temperature, and 0.4 to 0.9 at 100 K.", "cautions": ["Some of these results are doubtful; see the notes after them."], "at_300_k_w_per_m_k": 1.71, "along_x_y_and_z_at_300_k_w_per_m_k": [1.36, 1.59, 2.19], "by_temperature_w_per_m_k": {"100 K": 0.431, "150 K": 0.781, "200 K": 1.13, "250 K": 1.44, "300 K": 1.71, "400 K": 2.13, "500 K": 2.42, "600 K": 2.62}, "notes_on_the_results": {"cautions": ["In this cell, halving or doubling the Gaussian changes the value at 100 K by 29%."]}}, "notes_on_the_results": {"remarks": ["1 of the 6 melts ended with crystallites or stacked layers, and is left out."]}, "run_times": ["r²SCAN+rVV10 relaxation, perturbation theory and Allen–Feldman sums in our DFT code (120 atoms): 368 s on 16 vCPUs (AMD EPYC)."]}